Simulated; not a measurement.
{"formula": "Ba4Ga2O7", "space_group": "P2_1/c", "property": "surface energy and band edges", "of": {"face": "(0 0 1)", "termination": "O, with BaO3 (out of Ba2GaO5) at 0.36 Å, BaO (out of BaGa2O) at 0.67 Å, O at 0.82 Å, 2 Ga (out of BaGa2O) at 1.30 Å, BaGaO2 (out of Ba2GaO5) at 1.52 Å and O at 2.17 Å beneath it as cut"}, "method": {"name": "r²SCAN on a slab", "program": "dft"}, "notes": ["The cut isn't flat, but goes round some atoms.", "The cut breaks 22.2 Ba–O (2.59 to 3.03 Å) bonds per nm², besides 4.2 Ba–O (3.38 to 3.60 Å) contacts, for the two new faces together.", "The slab is bare and stoichiometric. A learned potential (PET-OMat) chose its cut and starting positions, from which r²SCAN relaxed it, with its middle held.", "The remaining notes are on the crystal's structure and ground state.", "The gap in r²SCAN is typically 20 to 30% too narrow, by our tests."], "caution": "Some of these results are doubtful; see the notes after them.", "values": {"surface_energy_J_per_m2": null, "ionisation_energy_eV": null, "electron_affinity_eV": null}, "structure": {"cell": {"a": 17.72, "b": 10.683, "c": 7.293, "beta": 98.77}, "sites": [["Ba", "4e", 0.0773, 0.0841, 0.6754], ["Ba", "4e", 0.0964, 0.7144, 0.5066], ["Ba", "4e", 0.2452, 0.2142, 0.9566], ["Ba", "4e", 0.2503, 0.5452, 0.7945], ["Ba", "4e", 0.4043, 0.7365, 0.5486], ["Ba", "4e", 0.4194, 0.1044, 0.6696], ["Ga", "4e", 0.0661, 0.0737, 0.2036], ["Ga", "4e", 0.2652, 0.5599, 0.299], ["Ga", "4e", 0.4106, 0.071, 0.187], ["O", "2a", 0, 0, 0], ["O", "4e", 0.0064, 0.6559, 0.1816], ["O", "4e", 0.1001, 0.5682, 0.8381], ["O", "4e", 0.1418, 0.1848, 0.1793], ["O", "4e", 0.1827, 0.5344, 0.4186], ["O", "4e", 0.2609, 0.0613, 0.6176], ["O", "4e", 0.2842, 0.7196, 0.2319], ["O", "4e", 0.3445, 0.1773, 0.2837], ["O", "4e", 0.3524, 0.0023, 0.9682], ["O", "4e", 0.4254, 0.5638, 0.8481], ["O", "4e", 0.4946, 0.1603, 0.1497]], "relaxed_in": "r²SCAN", "starting_structure": "a measured one from the Crystallography Open Database", "slab": {"atoms": 156, "thickness_A": 14.4, "surface_cell": {"a": 10.68, "b": 17.72, "gamma": 90.0}}}, "ground_state": {"method": "r²SCAN", "program": "dft", "energy_above_hull_meV_per_atom": 0, "magnetic_order": "none"}, "notes_on_the_results": {"notes": ["More than 3.5 Å below the face, neighbouring atoms move 0.5 Å against each other as the slab relaxes, so it may no longer be a piece of this crystal. So its figures are unreliable, and none is given as a value."], "on_the_method": {"known_error": "None applies, since it gives no value."}}, "run_times": {"this_property": ["The learned potential PET-OMat, first guess at the structure, which DFT may not use (78 atoms): 61 s on 4 vCPUs (Intel Xeon).", "The learned potential PET-OMat, screening and relaxations of candidate slabs, 5 runs: from 9 s (at most 128 atoms) to 25 min (at most 200 atoms, 11 faces) on 16 vCPUs, summing to 33 min.", "r²SCAN single point, 10 runs: from 21 s (78 atoms, 2 k-points, cell with vacuum) to 7.2 min (234 atoms, 4 k-points, cell with vacuum) on 16 vCPUs (AMD EPYC), summing to 26 min.", "r²SCAN single point, 2 runs (234 atoms, 24 k-points, cell with vacuum): 22 to 24 min each on 32 vCPUs (Intel Xeon).", "r²SCAN single point, 3 runs (78 atoms): from 84 s (6 k-points, cell with vacuum) to 1.9 min (18 k-points) on 4 vCPUs, summing to 5.1 min.", "r²SCAN relaxation in a fixed cell (78 atoms, 6 k-points, cell with vacuum, 7 steps): 7 s on one H100 GPU.", "r²SCAN relaxation in a fixed cell, 4 runs (cell with vacuum): from 51 s (78 atoms, 3 k-points, 7 steps) to 2.9 min (156 atoms, 6 k-points, 8 steps) on 16 vCPUs (AMD EPYC), summing to 8.1 min.", "r²SCAN single point with band energies, 4 runs: from 11 s (78 atoms, 4 k-points, bands at 1 k-point) to 7.6 min (156 atoms, 6 k-points, bands at 17 k-points, cell with vacuum) on 16 vCPUs (AMD EPYC), summing to 14 min.", "HSE06 single point with band energies (78 atoms, 4 k-points, bands at 1 k-point): 72 s on 32 vCPUs (AMD EPYC).", "HSE06 single point (78 atoms, 2 k-points, cell with vacuum): 1.7 min on 16 vCPUs (AMD EPYC).", "Together these used 48 vCPU-hours and 7 s of an H100.", "These runs were for 5 cuts of its faces together."]}}